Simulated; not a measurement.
{"material": "amorphous SiO₂/largely crystalline HfO₂ with an oxide layer of 75% Ba and 25% Sr", "family": "dipole layers between amorphous silica and largely crystalline hafnia", "design": {"dopant": "Sr", "codopant": "Ba", "share": 75}, "added_cations_1e14_per_cm2": {"Ba": 5.44, "Sr": 1.81}, "method": "Learned potentials made this structure. NEP89 quenched the two films, and PET-MAD relaxed them, and then, with every mass set to 25 u, melted the middle of the stack at 5000 K, held it at 3200 K for 4.5 ps, cooled it to 1400 K in 9 ps and then to 100 K, and relaxed it. r²SCAN at 500 eV (PAW, Γ point, dipole correction) then relaxed it for up to 12 steps, towards 0.12 eV/Å. Atoms tagged 0 stayed where the potentials put them, and those tagged 2 moved as one body. The undoped stacks' and crystalline oxides' values were calculated beforehand in the DFT code, with the same PAW files. A threshold shift is the vacuum step of a blank, which is the same stack with a layer of HfO₂, less this stack's.", "check_against_measurements": "This method missed its check: for six elements, differences between mean shifts were 0.32 V off, where 0.25 was allowed and predicting no change gives 0.44. That supports a large change's direction, and not its size. The other quantities are unchecked. No measured shift was compared for Ba. Measured with Sr alone, in other stacks: the most negative of five caps of unknown dose (Kirsch et al., Applied Physics Letters, 2008), whose shifts were 0.25 to 0.6 V in size (Sivasubramani et al., VLSI Symposium 2007).", "limits": "There is no silicon channel, gate metal or fixed charge, and the layer was put at the interface by hand. The potentials have no explicit long-range electrostatics. PET-MAD's energies favour large dipoles more than r²SCAN's do, so it probably exaggerates differences between layers. The slab's free faces can set its gap. The melt's height is fixed by an assumed volume for each oxide, which the added thickness mostly repeats.", "note": "This is one small glass. Its step scatters from glass to glass by 0.6 to 1.2 V, depending on the layer, so only the mean of many is a prediction. A state's shares are as the DFT code divides it among the atoms, and another division would give other shares.", "zero_of_the_shifts": "The blank only adds HfO₂ to HfO₂, which should shift nothing, yet its vacuum step lies 0.26 ± 0.05 V from that of the stack with no layer, for an unknown cause. So the zero of these shifts is unsure by about that much, and those from the blank were mostly more negative than the measured ones.", "threshold_shift_of_all_cells_V": {"mean": -1.369, "standard_error": 0.078, "cells": 128, "mean_from_the_stack_with_no_layer": -1.104}, "r2SCAN": {"vacuum_step_hafnia_less_silica_eV": -1.105, "slab_gap_eV": 3.76, "highest_filled_state_shares": {"O": 0.94, "Si": 0.01, "Hf": 0.03, "Sr": 0.0, "Ba": 0.03}, "lowest_empty_state_shares": {"O": 0.4, "Si": 0.0, "Hf": 0.6, "Sr": 0.0, "Ba": 0.0}, "threshold_shift_V": -0.736, "largest_force_left_eV_per_angstrom": 0.092, "dopants": {"Ba": {"effective_coordination_number": 4.97, "oxygen_bond_angstrom": 2.694, "share_of_its_oxygens_on_Si": 0.63, "share_of_its_oxygens_on_Hf": 0.44}, "Sr": {"effective_coordination_number": 6.28, "oxygen_bond_angstrom": 2.593, "share_of_its_oxygens_on_Si": 0.77, "share_of_its_oxygens_on_Hf": 0.38}}, "Si_O_Si_bridges": 43, "oxygens_on_one_Si": 11, "O_O_bonds": 0}, "structure_from_the_learned_potentials": {"cell_angstrom": [10.5, 10.5, 30.0], "elements": "O Si O Si O O Si Si O Si O Si O O O O Si O O O O Si Si O O O Si O O O O O Si O O O O Si O O O O Si O O Si Si Si O O O Si O O Si O O O O O O Si Si O O O O O Si Si Si Si O Hf O O Hf O O O Hf Hf O O O Hf O Hf O Hf O O Hf O O O O Hf O O O O O Hf Hf O O Hf Hf O O Hf Hf O Hf O O Hf O O O O O O O O Hf O Hf O Hf O O O O O O Hf O O O Hf Hf Hf Sr O Sr O Ba O Ba Ba O O Ba Ba O Ba O O", "tags": "0011100001111100010101111001100101010111011010111111001101100000000000111122222221121211112122221211111121212222222221211112222111221212111121111111111111111111", "positions_angstrom": [[10.264, 2.8, 5.599], [2.263, 7.018, 7.143], [5.44, 5.017, 12.659], [7.895, 3.172, 13.886], [3.732, 8.743, 10.464], [3.798, 2.827, 8.388], [10.419, 5.594, 7.639], [8.931, 3.667, 6.108], [3.517, 6.931, 6.14], [4.787, 8.748, 11.719], [7.597, 0.887, 10.179], [4.046, 2.774, 9.987], [6.292, 3.348, 14.404], [5.971, 9.763, 11.144], [2.628, 7.058, 8.724], [5.298, 7.05, 7.964], [6.586, 6.3, 8.556], [8.717, 4.51, 13.589], [7.691, 7.498, 8.621], [8.892, 6.707, 10.904], [1.378, 5.684, 6.96], [0.466, 0.346, 12.651], [6.051, 9.471, 15.803], [9.26, 2.757, 10.213], [1.004, 10.277, 11.237], [4.754, 1.205, 6.447], [3.985, 2.627, 6.784], [5.071, 1.529, 10.269], [1.706, 1.344, 13.091], [5.816, 10.239, 8.417], [1.142, 0.468, 6.229], [4.187, 9.399, 13.037], [9.658, 3.0, 8.669], [4.918, 0.178, 15.743], [2.437, 2.69, 6.235], [1.699, 3.889, 12.894], [10.167, 6.987, 8.415], [4.869, 4.012, 13.812], [4.587, 4.143, 10.525], [8.565, 2.227, 15.019], [7.506, 3.908, 5.322], [1.252, 7.872, 10.607], [6.088, 0.323, 9.913], [3.308, 9.922, 7.539], [9.592, 1.084, 12.171], [5.055, 7.336, 6.377], [0.583, 9.303, 10.055], [9.022, 7.511, 9.544], [6.198, 5.84, 10.042], [7.527, 2.419, 12.379], [9.498, 9.035, 9.892], [4.994, 5.662, 11.184], [1.452, 8.335, 6.635], [1.031, 9.946, 8.636], [2.794, 7.465, 10.24], [2.685, 2.421, 10.838], [5.306, 8.948, 6.153], [3.348, 6.195, 11.058], [5.438, 7.284, 11.879], [5.923, 6.235, 5.511], [10.247, 4.506, 8.821], [1.723, 9.815, 7.214], [6.281, 4.722, 6.083], [6.855, 5.044, 7.572], [4.933, 3.802, 6.155], [8.547, 2.899, 7.49], [9.44, 5.187, 6.418], [0.447, 2.175, 8.084], [0.943, 2.064, 6.514], [4.836, 10.209, 7.112], [2.533, 2.62, 12.459], [8.475, 1.744, 11.237], [0.665, 5.262, 21.061], [9.589, 1.537, 20.507], [0.622, 6.376, 24.615], [0.617, 8.818, 24.677], [9.372, 2.43, 24.254], [2.368, 6.425, 22.656], [4.118, 6.375, 24.614], [2.369, 1.178, 22.672], [2.368, 7.671, 24.246], [2.655, 1.97, 20.786], [5.378, 0.711, 18.867], [9.368, 9.15, 22.863], [0.063, 7.664, 20.316], [5.871, 2.43, 24.254], [4.157, 0.173, 21.09], [4.31, 9.532, 19.385], [5.667, 8.145, 19.381], [2.054, 6.701, 20.423], [5.866, 6.429, 22.656], [9.399, 5.535, 18.546], [0.621, 5.012, 23.138], [2.369, 3.896, 22.857], [7.62, 8.818, 24.678], [0.62, 3.574, 24.673], [7.75, 2.385, 19.966], [9.369, 7.674, 24.247], [4.429, 2.833, 20.67], [7.045, 9.683, 17.073], [9.938, 0.446, 18.832], [6.396, 5.882, 18.445], [0.307, 10.289, 20.994], [9.038, 9.025, 20.299], [4.119, 10.264, 23.155], [8.789, 8.43, 18.473], [9.372, 6.426, 22.66], [1.288, 9.877, 18.786], [7.62, 10.266, 23.157], [5.871, 3.9, 22.859], [7.621, 1.132, 24.631], [2.37, 2.428, 24.255], [0.619, 10.264, 23.155], [9.373, 3.896, 22.855], [7.623, 5.012, 23.136], [0.623, 1.131, 24.631], [4.117, 8.816, 24.675], [5.997, 1.557, 20.561], [4.121, 1.13, 24.63], [4.651, 3.066, 17.391], [4.041, 5.965, 20.642], [7.855, 7.491, 20.747], [2.496, 1.072, 19.042], [5.87, 9.154, 22.867], [7.623, 3.575, 24.669], [5.87, 1.182, 22.672], [5.869, 7.672, 24.246], [5.572, 7.916, 16.135], [7.193, 7.634, 17.565], [8.562, 7.09, 16.249], [4.119, 5.012, 23.138], [2.368, 9.15, 22.864], [7.538, 5.037, 21.017], [9.37, 1.177, 22.674], [1.717, 6.334, 18.553], [7.618, 6.377, 24.609], [3.255, 9.662, 17.699], [3.833, 1.313, 17.211], [0.74, 2.579, 20.643], [6.987, 9.552, 14.477], [4.119, 3.573, 24.671], [9.332, 5.932, 20.463], [10.463, 6.843, 17.352], [6.041, 6.399, 20.41], [5.696, 0.79, 13.347], [0.86, 5.921, 15.967], [9.154, 10.215, 15.918], [0.654, 8.852, 17.199], [7.553, 6.932, 13.492], [0.179, 9.905, 13.898], [7.173, 3.499, 17.543], [3.81, 5.626, 17.143], [2.506, 8.686, 19.992], [3.969, 4.684, 14.896], [2.487, 9.41, 15.076], [0.268, 5.204, 11.426], [4.062, 2.689, 13.118], [0.786, 3.517, 15.239], [2.223, 1.456, 16.179], [7.732, 10.483, 21.013]]}, "structure_after_r2SCAN": {"cell_angstrom": [10.5, 10.5, 30.0], "elements": "O Si O Si O O Si Si O Si O Si O O O O Si O O O O Si Si O O O Si O O O O O Si O O O O Si O O O O Si O O Si Si Si O O O Si O O Si O O O O O O Si Si O O O O O Si Si Si Si O Hf O O Hf O O O Hf Hf O O O Hf O Hf O Hf O O Hf O O O O Hf O O O O O Hf Hf O O Hf Hf O O Hf Hf O Hf O O Hf O O O O O O O O Hf O Hf O Hf O O O O O O Hf O O O Hf Hf Hf Sr O Sr O Ba O Ba Ba O O Ba Ba O Ba O O", "tags": "0011100001111100010101111001100101010111011010111111001101100000000000111122222221121211112122221211111121212222222221211112222111221212111121111111111111111111", "positions_angstrom": [[10.264, 2.8, 5.599], [2.263, 7.018, 7.143], [5.549, 5.01, 12.57], [7.937, 3.171, 13.805], [3.719, 8.739, 10.413], [3.798, 2.827, 8.388], [10.419, 5.594, 7.639], [8.931, 3.667, 6.108], [3.517, 6.931, 6.14], [4.784, 8.753, 11.652], [7.66, 0.837, 10.16], [4.078, 2.777, 9.977], [6.355, 3.393, 14.357], [5.973, 9.76, 11.092], [2.628, 7.058, 8.724], [5.298, 7.05, 7.964], [6.586, 6.3, 8.556], [8.788, 4.468, 13.434], [7.691, 7.498, 8.621], [8.888, 6.731, 10.9], [1.378, 5.684, 6.96], [0.533, 0.353, 12.622], [6.095, 9.483, 15.606], [9.249, 2.766, 10.205], [1.054, 10.289, 11.204], [4.754, 1.205, 6.447], [3.985, 2.627, 6.784], [5.159, 1.575, 10.26], [1.765, 1.345, 13.07], [5.816, 10.239, 8.417], [1.142, 0.468, 6.229], [4.182, 9.411, 12.959], [9.658, 3.0, 8.669], [4.934, 0.155, 15.561], [2.437, 2.69, 6.235], [1.736, 3.894, 12.883], [10.167, 6.987, 8.415], [4.944, 4.065, 13.744], [4.563, 4.172, 10.487], [8.612, 2.274, 14.976], [7.506, 3.908, 5.322], [1.242, 7.863, 10.614], [6.131, 0.335, 9.89], [3.308, 9.922, 7.539], [9.67, 1.122, 12.151], [5.055, 7.336, 6.377], [0.595, 9.299, 10.051], [9.028, 7.523, 9.535], [6.223, 5.83, 10.033], [7.54, 2.366, 12.35], [9.509, 9.043, 9.888], [5.004, 5.674, 11.15], [1.452, 8.335, 6.635], [1.031, 9.946, 8.636], [2.78, 7.453, 10.24], [2.742, 2.386, 10.84], [5.306, 8.948, 6.153], [3.355, 6.201, 11.065], [5.432, 7.294, 11.828], [5.923, 6.235, 5.511], [10.247, 4.506, 8.821], [1.723, 9.815, 7.214], [6.281, 4.722, 6.083], [6.855, 5.044, 7.572], [4.933, 3.802, 6.155], [8.547, 2.899, 7.49], [9.44, 5.187, 6.418], [0.447, 2.175, 8.084], [0.943, 2.064, 6.514], [4.836, 10.209, 7.112], [2.576, 2.632, 12.451], [8.514, 1.715, 11.22], [0.653, 5.212, 20.8], [9.585, 1.47, 20.241], [0.619, 6.318, 24.347], [0.614, 8.76, 24.409], [9.368, 2.372, 23.986], [2.365, 6.367, 22.388], [4.114, 6.317, 24.346], [2.366, 1.12, 22.404], [2.365, 7.613, 23.978], [2.666, 1.911, 20.534], [5.367, 0.65, 18.62], [9.365, 9.092, 22.596], [0.058, 7.621, 20.054], [5.868, 2.372, 23.986], [4.152, 0.121, 20.833], [4.315, 9.468, 19.139], [5.672, 8.086, 19.124], [2.039, 6.654, 20.171], [5.862, 6.371, 22.388], [9.413, 5.418, 18.297], [0.618, 4.954, 22.87], [2.366, 3.838, 22.589], [7.616, 8.76, 24.411], [0.616, 3.516, 24.405], [7.754, 2.328, 19.703], [9.366, 7.616, 23.979], [4.426, 2.778, 20.417], [7.072, 9.659, 16.892], [9.916, 0.366, 18.562], [6.392, 5.82, 18.199], [0.308, 10.231, 20.724], [9.03, 8.969, 20.021], [4.116, 10.206, 22.887], [8.801, 8.309, 18.206], [9.368, 6.368, 22.392], [1.296, 9.815, 18.563], [7.617, 10.208, 22.889], [5.867, 3.842, 22.591], [7.617, 1.074, 24.364], [2.366, 2.369, 23.987], [0.616, 10.206, 22.887], [9.37, 3.838, 22.587], [7.619, 4.954, 22.868], [0.619, 1.072, 24.363], [4.114, 8.758, 24.407], [6.006, 1.491, 20.297], [4.117, 1.072, 24.362], [4.623, 3.007, 17.157], [4.033, 5.927, 20.356], [7.844, 7.45, 20.489], [2.505, 1.003, 18.803], [5.867, 9.096, 22.599], [7.62, 3.517, 24.401], [5.866, 1.124, 22.404], [5.865, 7.614, 23.978], [5.604, 7.924, 15.891], [7.159, 7.578, 17.313], [8.513, 6.974, 16.013], [4.116, 4.954, 22.87], [2.365, 9.092, 22.596], [7.539, 4.987, 20.75], [9.367, 1.118, 22.406], [1.687, 6.256, 18.314], [7.614, 6.319, 24.342], [3.255, 9.583, 17.474], [3.81, 1.255, 16.983], [0.735, 2.507, 20.357], [7.036, 9.605, 14.294], [4.115, 3.515, 24.403], [9.327, 5.884, 20.198], [10.43, 6.793, 17.113], [6.045, 6.346, 20.154], [5.663, 0.814, 13.223], [0.818, 5.949, 15.684], [9.212, 10.24, 15.824], [0.659, 8.778, 16.994], [7.594, 6.956, 13.373], [0.227, 9.867, 13.824], [7.179, 3.451, 17.284], [3.829, 5.518, 17.064], [2.517, 8.624, 19.757], [4.064, 4.843, 14.767], [2.516, 9.151, 14.94], [0.201, 5.155, 11.468], [4.108, 2.742, 13.101], [0.741, 3.456, 15.186], [2.158, 1.367, 16.023], [7.726, 10.434, 20.746]]}, "run_times": ["melt and quench of 2 cells with the learned potential PET-MAD, 64 runs (160 atoms): 3,698 to 8,943 s each on 4 vCPUs (AMD EPYC, Intel Xeon).", "r²SCAN relaxation, 128 runs (160 atoms): 133 to 767 s each on 16 vCPUs (AMD EPYC, Intel Xeon).", "HSE06 single point, 4 runs (160 atoms): 456 to 1,087 s each on 16 vCPUs (AMD EPYC, Intel Xeon)."]}